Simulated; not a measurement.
{"formula": "BaAl2Si3O4N4", "space_group": "Cmc2_1", "property": "dielectric response", "method": {"name": "r²SCAN perturbation theory, at 0 K", "program": "dft", "known_error": "In our tests against measurements, in r²SCAN, electronic permittivities of main-group and closed-shell compounds were typically 4% too high (65 crystals)."}, "notes": ["The indices and the reflectance, at normal incidence, hold well below the gap and above the vibrations, and the polarisability is by Clausius and Mossotti's relation. A single permittivity is a mean over directions, and the single index and the reflectance follow from the mean electronic permittivity. The principal indices are listed lowest first, and the birefringence is their spread.", "Tensors have x along a and y in the plane of a and b, and a Born tensor is that of the atom at its site's listed position, with a row for each direction of the field. An element's sites are numbered in the structure's order.", "The listed frequencies are harmonic, at Γ and transverse, with each degenerate set given once, and a negative one is imaginary. Stability away from Γ wasn't calculated.", "The remaining notes are on the crystal's structure and ground state.", "The gap in r²SCAN is typically 20 to 30% too narrow, by our tests."], "values": {"static_permittivity": null, "electronic_permittivity": 3.22, "ionic_permittivity": null, "refractive_index": 1.79, "principal_refractive_indices": [1.756, 1.805, 1.821], "birefringence": 0.065, "reflectance_below_the_gap": 0.081, "electronic_polarisability_Å3_per_formula_unit": 18.7, "static_permittivity_tensor": null, "electronic_permittivity_tensor": [[3.31, 0, 0], [0, 3.08, 0], [0, 0, 3.26]], "born_charges_e": [{"site": "Ba", "mean": 2.74, "tensor": [[2.83, 0, 0], [0, 2.71, 0.62], [0, 0.51, 2.7]]}, {"site": "Al1", "mean": 2.58, "tensor": [[2.5, 0, 0], [0, 2.49, -0.27], [0, -0.17, 2.75]]}, {"site": "Al2", "mean": 2.69, "tensor": [[2.25, 0, 0], [0, 3.11, -0.06], [0, -0.03, 2.7]]}, {"site": "Si1", "mean": 3.18, "tensor": [[3.28, 0, 0], [0, 2.77, 0.37], [0, 0.3, 3.49]]}, {"site": "Si2", "mean": 3.02, "tensor": [[3.41, -0.05, 0.04], [-0.08, 2.54, 0.03], [0.01, 0.08, 3.12]]}, {"site": "O1", "mean": -1.97, "tensor": [[-1.5, 0, 0], [0, -2.35, 0.68], [0, 0.67, -2.06]]}, {"site": "O2", "mean": -1.89, "tensor": [[-1.43, 0, 0], [0, -2.3, -0.44], [0, -0.48, -1.93]]}, {"site": "O3", "mean": -1.99, "tensor": [[-1.81, 0.18, 0.04], [0.21, -2.49, 0.07], [-0.03, 0.11, -1.66]]}, {"site": "N1", "mean": -2.37, "tensor": [[-2.8, 0, 0], [0, -1.82, -0.64], [0, -0.6, -2.5]]}, {"site": "N2", "mean": -2.27, "tensor": [[-2.87, 0, 0], [0, -1.41, 0.37], [0, 0.31, -2.53]]}, {"site": "N3", "mean": -2.38, "tensor": [[-2.73, 0.17, -0.29], [0.19, -1.66, -0.34], [-0.29, -0.37, -2.76]]}], "infrared_active_frequencies_cm-1": [-26, 52, 73, 106, 117, 121, 132, 151, 181, 200, 233, 247, 257, 261, 282, 300, 308, 317, 325, 328, 343, 345, 355, 356, 394, 403, 419, 440, 441, 448, 469, 528, 531, 559, 576, 581, 622, 632, 642, 644, 648, 685, 690, 723, 733, 822, 846, 851, 851, 859, 878, 886, 900, 924, 925, 929, 949, 962, 969, 978, 978, 1023, 1027, 1074], "permittivity_that_each_adds": null, "other_optical_frequencies_cm-1": [-33, 120, 153, 185, 257, 265, 329, 343, 401, 453, 586, 648, 819, 834, 868, 931, 977], "highest_polar_longitudinal_frequency_cm-1": 1081}, "structure": {"cell": {"a": 5.729, "b": 13.524, "c": 9.508}, "sites": [["Ba", "4a", 0, 0.0165, 0], ["Al", "4a", 0, 0.2873, 0.0377], ["Al", "4a", 0, 0.4736, 0.2541], ["Si", "4a", 0, 0.298, 0.4853], ["Si", "8b", 0.2445, 0.3265, 0.7606], ["O", "4a", 0, 0.4068, 0.4104], ["O", "4a", 0, 0.4068, 0.1016], ["O", "8b", 0.2494, 0.0502, 0.2592], ["N", "4a", 0, 0.2081, 0.35], ["N", "4a", 0, 0.2874, 0.8446], ["N", "8b", 0.246, 0.2893, 0.5881]], "relaxed_in": "r²SCAN", "starting_structure": "a calculated one from the Open Quantum Materials Database"}, "ground_state": {"method": "r²SCAN", "program": "dft", "energy_above_hull_meV_per_atom": 0, "magnetic_order": "none"}, "notes_on_the_results": {"notes": ["The static permittivity is too unsure to count as a result. A vibration at Γ is imaginary, at 33i cm⁻¹, so in r²SCAN the crystal would distort, unless zero-point motion or heat holds it. The ions' response holds only at a minimum. Moving the atoms along the vibration at 33i cm⁻¹ would lower the space group to P2_1. From the electrons and the real vibrations alone, the static permittivity would be 6.02 along a, 9.31 along b and 8.12 along c, with a mean of 7.82. That leaves out a polar vibration that came out imaginary or at zero, so a real crystal's value may be far higher for a field along that vibration's dipole.", "The lowest optical vibration's kinetic energy is 76% Ba and 20% O, and the highest one's 57% N, 23% Si and 16% O.", "By site, the lowest vibration's kinetic energy is 76% Ba and 13% O2."]}, "run_times": {"this_property": ["r²SCAN DFPT Γ-point phonons, permittivity and Born charges with their ground state (28 atoms, 32 k-points, further k-points of its own for the field's response): 57 s on 16 vCPUs (AMD EPYC)."]}}